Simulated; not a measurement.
{"formula": "NaLi6SbO6", "space_group": "R-3m", "property": "Bader charges", "method": {"name": "r²SCAN, with Bader's analysis of the density", "program": "our DFT code", "known_error": "In our tests on over 100 crystals, our DFT code's and VASP's mean charges of an element differed by 0.01 e in the median, and by about 0.3 e at most, in perchlorates, where our DFT code's match a calculation with all the electrons."}, "notes": ["A Bader charge is not an oxidation state: in a salt it's usually smaller, and in an alloy it also counts how the atoms share the space.", "Our own script averages the atoms' charges, and gives any maximum of the density on a bond between two like atoms of a non-metal or metalloid to those atoms.", "The values leave out spin–orbit coupling.", "The remaining notes are on the crystal's structure and ground state.", "The gap in r²SCAN is typically 20 to 30% too narrow, by our tests."], "values": {"mean_charges_e": {"Na": 0.89, "Li": 0.88, "Sb": 3.01, "O": -1.53}, "mean_basin_volumes_Å3": {"Na": 10.0, "Li": 2.9, "Sb": 9.1, "O": 16.7}}, "structure": {"cell": {"a": 8.192, "c": 7.054}, "sites": [["Na", "3a", 0, 0, 0], ["Li", "18g", 0.3441, 0, 0.5], ["Sb", "3b", 0, 0, 0.5], ["O", "18h", 0.1179, 0.8821, 0.6574]], "relaxed_in": "r²SCAN", "starting_structure": "a calculated one, made by putting other elements into a structure from the Materials Project or the Crystallography Open Database and relaxing it with the learned potential PET-OMat"}, "ground_state": {"method": "r²SCAN", "program": "our DFT code", "energy_above_hull_meV_per_atom": 0, "magnetic_order": "none"}, "run_times": {"this_property": ["Our DFT code, r²SCAN single point with Bader charges (14 atoms, 7×7×7 k-mesh): 17 s on 4 vCPUs (Intel Xeon)."]}}